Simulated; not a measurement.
{"formula": "WOCl3", "space_group": "P4_2/mnm", "property": "a calculation that gave no result", "of": {"calculation": "magnetocrystalline anisotropy", "settings": {"functional": "r2SCAN", "self-consistent": false}}, "method": {"name": "magnetocrystalline anisotropy, for the crystal as relaxed in r²SCAN+U+rVV10 (U = 3 eV on W)", "program": "dft"}, "notes": ["The remaining notes are on the crystal's structure and ground state.", "The magnetic orders were compared without spin–orbit coupling, which is strong on W, and can change which is lowest.", "r²SCAN+U+rVV10 can choose the wrong magnetic order, or give one to a crystal that really has none.", "A U can give moments to a compound with one d electron that really has none, as it does the metal SrVO₃, and VO₂, whose ions really pair."], "caution": "The crystal's structure or ground state is in some doubt; see the notes after the results.", "structure": {"cell": {"a": 10.888, "c": 3.736}, "sites": [["W", "4f", 0.1213, 0.1213, 0], ["O", "4g", 0.391, 0.609, 0], ["Cl", "4g", 0.1086, 0.8914, 0], ["Cl", "8i", 0.1122, 0.3306, 0]], "relaxed_in": "r²SCAN+U+rVV10 (U = 3 eV on W)", "starting_structure": "a calculated one from the Materials Project"}, "ground_state": {"method": "r²SCAN+U+rVV10", "program": "dft", "energy_above_hull_meV_per_atom": 0, "magnetic_order": "antiferromagnetic", "kind_of_order_is_decided_in_this_method": false}, "notes_on_the_results": {"notes": ["The anisotropy is not settled, since r²SCAN loses the gap that the crystal has in its ground state; and since the spins' response to spin–orbit coupling could not be solved in second variation. The finest k-mesh has 108 points, with a smearing of 0.1 eV.", "The remaining notes are on the crystal's structure and ground state.", "The magnetic order is undecided, since the lowest states are too close to rank with confidence.", "The gap depends on the order: in r²SCAN+U+rVV10 and on the same k-points, another state, with a net moment of 1.0 μB per formula unit, has a gap that is 0.38 eV narrower.", "The gap in r²SCAN+U+rVV10 may be too narrow, but a U on Mo or W can also open a gap in a crystal that is really a metal."]}, "run_times": {"this_calculation": ["r²SCAN single point with force-theorem magnetic anisotropy, stopped by an error (20 atoms, 32 k-points, spin-polarised): 33 s on 16 vCPUs (AMD EPYC).", "r²SCAN single point (20 atoms, 32 k-points, spin-polarised): 53 s on 4 vCPUs (AMD EPYC).", "r²SCAN single point (20 atoms, 108 k-points, spin-polarised): 48 s on 16 vCPUs (AMD EPYC).", "pymatgen, Ewald sums of magnetic dipoles: 1 s on 4 vCPUs (AMD EPYC).", "Together these used 25 vCPU-minutes."]}}